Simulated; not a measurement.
{"formula": "La3Mg2In", "space_group": "P4/mmm", "property": "Bader charges", "method": {"name": "r²SCAN, with Bader's analysis of the density", "program": "our DFT code", "known_error": "In our tests on over 100 crystals, our DFT code's and VASP's mean charges of an element differed by 0.01 e in the median, and by about 0.3 e at most, in perchlorates, where our DFT code's match a calculation with all the electrons."}, "notes": ["Sites are numbered by element in the order of the structure's list, and are given only where an element's atoms differ by 0.05 e or more.", "A Bader charge is not an oxidation state: in a salt it's usually smaller, and in an alloy it also counts how the atoms share the space.", "Our own script averages the atoms' charges, and gives any maximum of the density on a bond between two like atoms of a non-metal or metalloid to those atoms.", "Electrons between the atoms, as in an electride, count as an atom's unless the density has a maximum there."], "caution": "The crystal's structure or ground state is in some doubt; see the notes after the results.", "values": {"mean_charges_e": {"La": 0.87, "Mg": -0.6, "In": -1.4}, "charges_of_unlike_sites_e": {"La1": 0.66, "La2": 0.97}, "mean_basin_volumes_Å3": {"La": 30.4, "Mg": 29.8, "In": 37.7}}, "structure": {"cell": {"a": 3.964, "c": 11.996}, "sites": [["La", "1a", 0, 0, 0], ["La", "2g", 0, 0, 0.3368], ["Mg", "2h", 0.5, 0.5, 0.1644], ["In", "1d", 0.5, 0.5, 0.5]], "relaxed_in": "r²SCAN", "starting_structure": "a calculated one from the Alexandria database"}, "ground_state": {"method": "r²SCAN", "program": "our DFT code", "energy_above_hull_meV_per_atom": 34, "magnetic_order": "ferromagnetic", "kind_of_order_is_decided_in_this_method": false}, "notes_on_the_results": {"notes": ["The remaining notes are on the crystal's structure and ground state.", "Another structure of this formula, one from Alexandria in space group Cmmm, lies 15 meV per atom below the crystal.", "The magnetic order is undecided, since the lowest states are too close to rank with confidence. DFT often gives a metal weak moments that the real one lacks, so this one's may not be real."]}, "run_times": {"this_property": ["Our DFT code, r²SCAN single point with Bader charges (6 atoms, 486 k-points, spin-polarised): 3.7 min on 4 vCPUs (Intel Xeon)."]}}